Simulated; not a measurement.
{"material": "amorphous Fe₇₀P₁₈Si₇B₅", "nominal_atomic_percent": {"B": 5.0, "Fe": 70.0, "P": 18.0, "Si": 7.0}, "how_its_cells_were_made": "The learned potential PET-OMat-S 1.0 cooled 4 melts of about 100 atoms (starting temperature 2300 to 2400 K) at 63 to 66 K/ps, with its pressure corrected to DFT's, to 45% of their starting temperature, and then to 300 K in a few ps. VASP, in r²SCAN at one k-point, with collinear spin from a ferromagnetic start, then relaxed each glass's atoms and volume at 0 K. So fast a quench leaves more disorder than a real glass has, and the composition may really crystallise or unmix.", "cell": "Number 1 of 4. One cell's values scatter about the glass's.", "atoms_in_the_cell": {"B": 5, "Fe": 68, "P": 17, "Si": 7}, "structure": {"method": "A learned potential's quench, relaxed in r²SCAN by VASP.", "cubic_cell_side_angstrom": 10.373, "positions_angstrom": {"B": [[5.65, 4.61, 8.76], [6.93, 3.69, 9.41], [7.17, 2.08, 3.78], [1.92, 4.88, 10.1], [9.91, 0.36, 3.5]], "Fe": [[3.69, 5.14, 8.99], [0.67, 8.89, 7.35], [8.88, 3.12, 8.69], [3.64, 2.63, 2.17], [2.17, 2.01, 7.13], [1.6, 4.0, 1.68], [7.71, 0.08, 3.47], [1.57, 6.45, 8.61], [6.59, 8.09, 2.08], [6.99, 0.71, 5.7], [9.2, 1.84, 4.78], [4.08, 9.08, 2.75], [2.19, 6.69, 0.81], [5.22, 1.3, 3.64], [4.23, 9.24, 9.1], [10.26, 5.33, 0.02], [6.08, 4.78, 0.83], [4.82, 6.94, 4.35], [8.28, 6.77, 6.71], [5.2, 4.14, 3.24], [6.84, 5.4, 5.08], [8.9, 1.98, 2.38], [0.55, 4.45, 4.11], [1.74, 0.25, 9.3], [1.03, 9.23, 3.27], [7.58, 5.78, 9.26], [7.23, 4.4, 7.31], [3.98, 1.25, 8.61], [3.2, 2.8, 4.63], [6.16, 0.42, 9.96], [7.96, 9.93, 1.15], [6.14, 2.31, 7.91], [9.53, 7.38, 8.84], [0.09, 2.62, 0.42], [8.38, 6.15, 1.34], [4.67, 8.67, 6.7], [7.78, 7.62, 4.14], [2.11, 9.26, 1.09], [9.42, 9.4, 5.11], [2.88, 6.78, 5.92], [5.43, 6.85, 9.8], [4.39, 1.02, 5.95], [3.16, 9.11, 4.95], [2.63, 2.89, 9.84], [6.02, 3.05, 5.35], [9.56, 9.77, 9.44], [10.28, 0.22, 1.32], [0.42, 6.39, 2.57], [5.77, 9.34, 4.46], [7.74, 4.0, 3.2], [7.86, 0.56, 8.2], [0.91, 1.94, 3.15], [2.91, 5.05, 3.47], [4.14, 3.51, 7.29], [6.49, 2.13, 1.62], [0.42, 6.34, 6.46], [8.2, 3.75, 0.6], [6.78, 8.28, 8.19], [10.08, 7.99, 0.93], [5.37, 6.02, 7.15], [9.32, 4.17, 6.0], [4.54, 6.58, 1.96], [4.05, 0.54, 0.75], [1.34, 0.43, 5.23], [1.05, 4.16, 8.33], [2.06, 4.48, 6.12], [4.99, 2.94, 10.07], [10.02, 0.76, 7.04]], "P": [[4.12, 8.3, 0.69], [9.18, 8.74, 2.78], [0.55, 2.03, 8.69], [4.33, 4.85, 5.37], [6.42, 7.64, 5.91], [9.79, 4.22, 2.11], [9.32, 6.07, 4.71], [8.79, 9.08, 7.3], [5.73, 0.02, 7.69], [0.83, 2.66, 5.45], [1.14, 8.42, 9.6], [9.52, 5.27, 8.06], [6.56, 5.99, 2.86], [1.07, 8.15, 5.24], [5.9, 10.25, 1.97], [8.13, 2.33, 6.71], [3.65, 7.23, 8.13]], "Si": [[7.7, 7.99, 10.3], [3.71, 4.67, 1.01], [2.73, 10.06, 7.19], [1.93, 1.36, 1.12], [8.37, 1.48, 10.34], [2.91, 0.61, 3.38], [2.57, 7.35, 3.28]]}}, "density": {"method": "The volume that VASP's r²SCAN gave after the learned potential's quench.", "known_error": "Against 31 measured amorphous metals it was 3% high on average, and its root-mean-square error in a change was 9%.", "g_per_cm3": 6.81}}